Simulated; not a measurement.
{"formula": "Ca3Te2Se", "space_group": "Immm", "property": "band gap under pressure", "method": {"name": "r²SCAN+rVV10, from cells of slightly less and more volume with the shape and atoms relaxed, at 0 K", "program": "dft", "known_error": "In our tests of r²SCAN on nine mostly stiff crystals without moments, the gap's dE/d ln V was on average 1.0 eV from the measured one and its dE/dP 7 meV per GPa, though a soft crystal's error per GPa can be many times that."}, "notes": ["The slopes leave out spin–orbit coupling, which can change them.", "The remaining notes are on the crystal's structure and ground state.", "The gap in r²SCAN+rVV10 is typically 20 to 30% too narrow, by our tests.", "With spin–orbit coupling a gap in r²SCAN+rVV10 is usually too narrow, so it needn't be nearer the real one than the gap without."], "structure": {"cell": {"a": 4.372, "b": 6.224, "c": 13.181}, "sites": [["Ca", "2a", 0, 0, 0], ["Ca", "4i", 0, 0, 0.345], ["Te", "4j", 0.5, 0, 0.1692], ["Se", "2d", 0.5, 0, 0.5]], "relaxed_in": "r²SCAN+rVV10", "starting_structure": "a calculated one from the Alexandria database"}, "values": {"gap_slope_with_pressure_meV_per_GPa": -63.6, "gap_slope_with_log_volume_eV": 2.85, "least_direct_gap_slope_with_log_volume_eV": 1.55, "hydrostatic_bulk_modulus_GPa": 44.9}, "ground_state": {"method": "r²SCAN+rVV10", "program": "dft", "energy_above_hull_meV_per_atom": 23, "band_gap_eV": 1.89, "band_gap_with_spin_orbit_eV": 1.69, "magnetic_order": "none"}, "notes_on_the_results": {"notes": ["With 2% less and more volume (steps of 0.02 in ln V), and the shape and atoms relaxed, the pressure changes by +0.93 and −0.86 GPa, which is a bulk modulus of 44.9 GPa. Each 1% of volume changes a by 0.33%, b by 0.34% and c by 0.33%.", "The r²SCAN+rVV10 gap changes by −58 meV when squeezed and by +56 meV when stretched, so dE/d ln V is 2.85 eV and dE/dP is −63.6 meV per GPa.", "The least direct gap changes by −32 meV when squeezed and by +30 meV when stretched, so its dE/d ln V is 1.55 eV and its dE/dP is −34.6 meV per GPa."]}, "run_times": {"this_property": ["r²SCAN+rVV10 relaxation in a fixed cell, 6 runs (6 atoms, 192 k-points): from 6 s (1 step) to 10 s (3 steps) on 16 vCPUs (AMD EPYC), summing to 49 s.", "r²SCAN+rVV10 single point with band energies, 3 runs (6 atoms, 48 k-points, bands at 46 k-points): 10 to 11 s each on 4 vCPUs (AMD EPYC), summing to 32 s.", "Together these used 15 vCPU-minutes."]}}